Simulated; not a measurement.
{"formula": "TiNi2Cu", "space_group": "Pmmn", "property": "phonon spectrum", "method": {"name": "harmonic phonons by finite displacements in r²SCAN", "program": "The DFT code for the forces and phonopy 4.13 for the interpolation, with our own scripts for the force constants and sums", "known_error": "In our tests on crystals that r²SCAN makes metals without moments, the entropy at 298 K was typically 2% from the measured one and at worst 13% too low (13 crystals), the highest optical frequency at Γ, without any longitudinal shift, typically 4% and at worst 14% (14), and the zone's boundary wasn't tested."}, "notes": ["The force constants are from frozen waves at 9 distinct wavevectors, on a superlattice that is at least 12 Å across.", "The electrons are smeared by 0.15 eV, which weakens any anomaly that comes from the Fermi surface.", "The sums over the modes are given whether or not the crystal survives to each temperature, and leave out anharmonicity, thermal expansion and the electrons' part.", "The k-points can move a metal's low modes far: in our tests a denser mesh raised one by half in one metal, and made a large imaginary one real in another.", "An instability that the Fermi surface causes between the calculated wavevectors could be missed, as could a weak one to a uniform strain.", "The Debye temperature is that of a Debye spectrum with the same mean frequency, and can lie far from the usual one, which rests on the sound waves.", "The dispersion's lines are in the reciprocal axes of the conventional cell, and run from Γ up to the wave that doubles the primitive cell. A point with * is interpolated, which is least sure for the lowest branches, and can make a real mode imaginary.", "Wavevectors q are in the reciprocal axes of the conventional cell.", "The remaining notes are on the crystal's structure and ground state.", "A real form can lie above another if it is made at high pressure or temperature. DFT can also misrank two forms, as r²SCAN puts rutile above anatase, and hcp Co above bcc."], "structure": {"origin_choice": 2, "cell": {"a": 4.189, "b": 5.14, "c": 4.382}, "sites": [["Ti", "2a", 0.25, 0.25, 0.1694], ["Ni", "4e", 0.25, 0.0012, 0.6737], ["Cu", "2b", 0.25, 0.75, 0.1918]], "relaxed_in": "r²SCAN", "starting_structure": "a calculated one from the Materials Project"}, "values": {"has_imaginary_modes": false, "highest_frequency_cm-1": 293, "optical_frequencies_at_gamma_cm-1": [139, 146, 152, 153, 173, 174, 175, 184, 200, 210, 220, 223, 223, 224, 244, 257, 257, 271, 279, 286, 290], "frequencies_at_zone_boundary_cm-1": {"q = (0, 0, 1/2)": [84, 100, 106, 108, 109, 163, 165, 169, 176, 182, 185, 188, 210, 213, 216, 228, 229, 236, 257, 264, 266, 273, 280, 293], "q = (0, 1/2, 0)": [88, 88, 98, 98, 153, 153, 179, 179, 182, 182, 196, 196, 212, 212, 215, 215, 236, 236, 253, 253, 264, 264, 272, 272], "q = (1/2, 0, 0)": [95, 95, 101, 101, 147, 147, 175, 175, 179, 179, 182, 182, 208, 208, 222, 222, 227, 227, 266, 266, 276, 276, 286, 286], "q = (0, 1/2, 1/2)": [123, 123, 131, 131, 141, 141, 155, 155, 186, 186, 193, 193, 232, 232, 234, 234, 235, 235, 252, 252, 259, 259, 266, 266], "q = (1/2, 1/2, 0)": [131, 131, 137, 137, 157, 157, 163, 163, 171, 171, 174, 174, 218, 218, 233, 233, 239, 239, 258, 258, 263, 263, 266, 266], "q = (1/2, 0, 1/2)": [142, 142, 151, 151, 152, 152, 163, 163, 171, 171, 174, 174, 185, 185, 198, 198, 236, 236, 268, 268, 274, 274, 291, 291], "q = (1/2, 1/2, 1/2)": [150, 150, 153, 153, 160, 160, 167, 167, 182, 182, 183, 183, 189, 189, 213, 213, 259, 259, 262, 262, 268, 268, 269, 269]}, "dispersion_cm-1": {"(ζ, 0, 0)": {"ζ = 0": [0, 0, 0, 139, 146, 152, 153, 173, 174, 175, 184, 200, 210, 220, 223, 223, 224, 244, 257, 257, 271, 279, 286, 290], "ζ = 1/8*": [22, 27, 63, 136, 144, 147, 154, 167, 172, 176, 184, 204, 209, 215, 222, 223, 226, 249, 257, 259, 272, 277, 286, 289], "ζ = 1/4*": [46, 54, 121, 129, 135, 138, 159, 163, 171, 180, 180, 194, 208, 221, 221, 223, 224, 252, 259, 264, 271, 275, 287, 287], "ζ = 3/8*": [72, 79, 115, 121, 137, 161, 168, 169, 172, 173, 182, 183, 199, 220, 221, 223, 224, 240, 263, 267, 272, 277, 286, 287], "ζ = 1/2": [95, 95, 101, 101, 147, 147, 175, 175, 179, 179, 182, 182, 208, 208, 222, 222, 227, 227, 266, 266, 276, 276, 286, 286]}, "(0, ζ, 0)": {"ζ = 0": [0, 0, 0, 139, 146, 152, 153, 173, 174, 175, 184, 200, 210, 220, 223, 223, 224, 244, 257, 257, 271, 279, 286, 290], "ζ = 1/8*": [20, 24, 48, 142, 146, 150, 159, 163, 166, 185, 192, 196, 206, 221, 224, 224, 224, 243, 255, 256, 269, 278, 284, 288], "ζ = 1/4*": [42, 48, 93, 130, 143, 153, 161, 166, 174, 188, 197, 198, 201, 214, 225, 226, 230, 237, 251, 256, 266, 274, 279, 283], "ζ = 3/8*": [65, 73, 110, 122, 128, 167, 169, 171, 175, 189, 195, 203, 206, 208, 219, 221, 234, 235, 250, 259, 260, 269, 273, 276], "ζ = 1/2": [88, 88, 98, 98, 153, 153, 179, 179, 182, 182, 196, 196, 212, 212, 215, 215, 236, 236, 253, 253, 264, 264, 272, 272]}, "(0, 0, ζ)": {"ζ = 0": [0, 0, 0, 139, 146, 152, 153, 173, 174, 175, 184, 200, 210, 220, 223, 223, 224, 244, 257, 257, 271, 279, 286, 290], "ζ = 1/8*": [23, 28, 56, 145, 147, 149, 153, 168, 170, 172, 173, 205, 210, 217, 222, 225, 228, 246, 256, 258, 270, 278, 284, 292], "ζ = 1/4*": [46, 55, 107, 138, 138, 145, 159, 165, 166, 169, 171, 205, 209, 211, 220, 230, 231, 253, 256, 257, 269, 273, 281, 293], "ζ = 3/8*": [68, 81, 117, 120, 124, 157, 164, 165, 170, 170, 181, 198, 206, 213, 217, 229, 234, 243, 257, 262, 267, 272, 280, 293], "ζ = 1/2": [84, 100, 106, 108, 109, 163, 165, 169, 176, 182, 185, 188, 210, 213, 216, 228, 229, 236, 257, 264, 266, 273, 280, 293]}}, "density_of_states": {"bin_width_cm-1": 20, "percent_of_modes": [0, 0, 1, 1, 2, 4, 7, 10, 16, 10, 11, 10, 8, 15, 4]}, "mean_frequency_cm-1": 198, "mean_frequency_by_element_cm-1": {"Ti": 226, "Ni": 190, "Cu": 188}, "debye_temperature_of_the_mean_frequency_K": 381, "widest_gap_cm-1": 0, "zero_point_energy_meV_per_atom": 36.9, "vibrational_free_energy_meV_per_atom": {"50 K": 37, "100 K": 35, "200 K": 21, "298 K": -4, "600 K": -121, "1000 K": -335}, "vibrational_entropy_J_per_K_mol_atoms": {"50 K": 1.4, "100 K": 7.2, "200 K": 19.4, "298 K": 28.2, "600 K": 44.9, "1000 K": 57.5}, "isochoric_heat_capacity_J_per_K_mol_atoms": {"50 K": 4.0, "100 K": 13.4, "200 K": 20.9, "298 K": 23.0, "600 K": 24.4, "1000 K": 24.8}, "isochoric_specific_heat_at_298_K_J_per_g_K": 0.402, "mean_on_site_force_constant_N_per_m": {"Ti": 153, "Ni": 133, "Cu": 144}, "rms_displacement_along_one_axis_at_298_K_Å": {"Ti": 0.07, "Ni": 0.072, "Cu": 0.072}, "rms_displacement_along_one_axis_at_0_K_Å": {"Ti": 0.042, "Ni": 0.041, "Cu": 0.04}, "rms_displacement_by_axis_at_298_K_Å": {"Ti": {"a": 0.071, "b": 0.067, "c": 0.073}, "Ni": {"a": 0.072, "b": 0.072, "c": 0.072}, "Cu": {"a": 0.073, "b": 0.067, "c": 0.075}}}, "ground_state": {"method": "r²SCAN", "program": "dft", "energy_above_hull_meV_per_atom": 23, "magnetic_order": "none"}, "notes_on_the_results": {"notes": ["The zone's boundary is listed only where a wave doubles the cell. The softest mode there has 39% of its kinetic energy on Cu, 36% on Ni and 25% on Ti, and moves the atoms mostly along a.", "The spectrum has no gap wider than 6 cm⁻¹.", "The remaining notes are on the crystal's structure and ground state.", "Another structure of this formula, one from the Materials Project in space group I4/mmm, lies 14 meV per atom below the crystal."]}, "run_times": {"this_property": ["r²SCAN single point (8 atoms, 1,024 k-points): 31 s on 4 vCPUs (AMD EPYC).", "r²SCAN single point, 46 runs: from 27 s (8 atoms, 1,024 k-points) to 5.3 min (32 atoms, 256 k-points) on 16 vCPUs (AMD EPYC), summing to 79 min.", "phonopy, phonon spectrum and thermal properties from given force constants (8 atoms): 2 s on 4 vCPUs (AMD EPYC).", "phonopy, phonon density of states from given force constants (8 atoms): 2 s on 4 vCPUs (AMD EPYC).", "phonopy, phonon dispersion from given force constants (8 atoms): 2 s on 4 vCPUs (AMD EPYC).", "Together these used 21 vCPU-hours."]}}